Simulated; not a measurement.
{"formula": "HfPtSn", "space_group": "F-43m", "property": "relaxed structure and ground state", "method": {"name": "r²SCAN+D4", "program": "dft", "in_general": "The crystal is relaxed with density functional theory in a plane-wave PAW code, using r²SCAN+D4, with spin. That is r²SCAN, a meta-GGA functional, with the D4 correction for dispersion forces. DFT starts from a learned potential's guess (PET-MAD or PET-OMat) where that lies near the starting structure, and from the starting structure too where the guess goes far. A few collinear magnetic orders are tried wherever a moment survives, and the relaxation keeps the starting symmetry unless such an order lowers it. All this is at 0 K, for perfectly ordered crystals, without zero-point energy, spin–orbit coupling or a Hubbard U. D4 adds an attraction between pairs of atoms, whose strength goes by their elements, their numbers of neighbours and their estimated charges, and a term for triples. For many elements the pairs' strength can change abruptly with the number of neighbours, which put steps of up to 40 meV per atom in the energies of their measured crystals as we scaled the cells. Such steps turned up with Be, Na, Mg, K, Ca, Cr, Mn, Fe, Co, Ni, Rb, Sr, Tc, Ru, Pd, In, Sn, Cs, Ba, Eu, Re, Os, Tl and Pb, though seldom with some of them. Smaller ones, of up to about 7 meV per atom, also turned up with some of the other elements, most often Mo and W."}, "notes": ["The dispersion term of r²SCAN+D4 can change abruptly with an atom's number of neighbours. As we scaled measured crystals' cells, this put steps of up to 7 meV per atom in the energies of some with Sn. We didn't check this crystal or its elements' references for such a step. One could make its cell and energy wrong."], "structure": {"cell": {"a": 6.332}, "sites": [["Hf", "4a", 0, 0, 0], ["Pt", "4c", 0.25, 0.25, 0.25], ["Sn", "4b", 0.5, 0.5, 0.5]], "relaxed_in": "r²SCAN+D4", "starting_structure": "a calculated one from the Open Quantum Materials Database", "before_relaxation": {"space_group": "F-43m", "cell": {"a": 6.37}, "sites": [["Hf", "4a", 0, 0, 0], ["Pt", "4c", 0.25, 0.25, 0.25], ["Sn", "4b", 0.5, 0.5, 0.5]]}}, "values": {"volume_Å3_per_atom": 21.15, "density_g_per_cm3": 12.88, "formation_energy_eV_per_atom": -1.081, "band_gap_eV": 1.06, "least_direct_gap_eV": 2.19, "magnetic_order": "none"}, "notes_on_the_results": {"notes": ["Relaxed HfPtSn: space group F-43m, 3 atoms in the primitive cell, 21.15 Å³ per atom, 12.88 g/cm³", "Neighbours: Hf has 4 Pt at 2.74 Å and 6 Sn at 3.17 Å. Pt has 4 Hf at 2.74 Å and 4 Sn at 2.74 Å. Sn has 4 Pt at 2.74 Å and 6 Hf at 3.17 Å.", "Formation energy: −1.081 eV per atom, from hcp Hf (space group P6_3/mmc), fcc Pt (space group Fm-3m) and grey Sn (space group Fd-3m).", "Magnetism: no moments survive from a start with parallel spins.", "Band gap (r²SCAN+D4): 1.06 eV, indirect, from Γ to X. The least direct gap is 2.19 eV, at X."]}, "run_times": {"this_calculation": ["The learned potential PET-MAD, first guess at the structure, which DFT may not use (3 atoms): 14 s on 4 vCPUs (AMD EPYC).", "r²SCAN+D4 single point, 2 runs (3 atoms): 5 s (5×5×5 k-mesh, spin-polarised) and 5 s (9×9×9 k-mesh) on 4 vCPUs (AMD EPYC).", "r²SCAN+D4 relaxation (3 atoms, 5×5×5 k-mesh, 4 steps): 6 s on 4 vCPUs (AMD EPYC).", "r²SCAN+D4 single point with band energies, 3 runs (3 atoms, 5×5×5 k-mesh): from 4 s (bands at 12 k-points) to 5 s (bands at 48 k-points) on 4 vCPUs (AMD EPYC), summing to 13 s.", "Together these used 2.9 vCPU-minutes."]}}